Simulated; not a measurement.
{"formula": "Ta3MnAl2C", "space_group": "Fd-3m", "property": "magnetic moments under pressure", "method": {"name": "r²SCAN, from cells of slightly less and more volume with the shape and atoms relaxed, at 0 K", "program": "dft", "known_error": "In our tests of r²SCAN on three strongly magnetic metals, the net moment's fall with pressure was within 12% of the measured one in two of them, but three times too small in YFe₂, and in 29 crystals whose d ln m/d ln V was 1 or more, another meta-GGA found no magnetic order in half, and typically differed by a factor of two in the rest."}, "notes": ["The values leave out spin–orbit coupling.", "The remaining notes are on the crystal's structure and ground state.", "r²SCAN can give a metal moments that are too large, or that the real one lacks, and can choose the wrong order."], "caution": "The crystal's structure or ground state is in some doubt; see the notes after the results.", "structure": {"origin_choice": 2, "cell": {"a": 11.657}, "sites": [["Ta", "48f", 0.4346, 0.125, 0.125], ["Mn", "16c", 0, 0, 0], ["Al", "32e", 0.209, 0.209, 0.209], ["C", "16d", 0.5, 0.5, 0.5]], "relaxed_in": "r²SCAN", "starting_structure": "a guess, made by putting other elements into another crystal's structure, and relaxing or resizing it with learned potentials"}, "values": {"log_moment_slope_with_log_volume": 1.8, "hydrostatic_bulk_modulus_GPa": 200}, "ground_state": {"method": "r²SCAN", "program": "dft", "energy_above_hull_meV_per_atom": 0, "magnetic_order": "ferromagnetic", "kind_of_order_is_decided_in_this_method": false}, "notes_on_the_results": {"notes": ["With 2% less and more volume (steps of 0.02 in ln V), and the shape and atoms relaxed, in the same magnetic order, the pressure changes by +4.21 and −3.80 GPa, which is a bulk modulus of 200 GPa.", "The integral of the spin density's size, which is 0.54 μB per atom, changes by −3.60% when squeezed and by +3.60% when stretched, so d ln m/d ln V is 1.80. The net moment changes by −0.047 and +0.067 μB per formula unit.", "The remaining notes are on the crystal's structure and ground state.", "The magnetic order is undecided, since the lowest states are too close to rank with confidence."]}, "run_times": {"this_property": ["r²SCAN relaxation in a fixed cell, 3 runs (28 atoms, 6×6×6 k-mesh, spin-polarised): from 54 s to 88 s (both of those: 4 steps) on 16 vCPUs (Intel Xeon), summing to 3.3 min."]}}